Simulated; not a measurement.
{"formula": "LaHgO2Cl", "space_group": "P2_1/m", "property": "orbital make-up of the electronic states", "method": {"name": "r²SCAN, with Löwdin's projections of the states", "program": "our DFT code", "known_error": "In our tests on 61 crystals, our DFT code and VASP agreed within 0.05 eV on a centre and 1 point on a share nine times in ten, but another choice of orbitals often changes a share by 10 to 60% of itself, and typically moves a centre by 0.1 eV, or by 0.3 for an early metal's d and 0.7 for a metal's p."}, "notes": ["Our DFT code projects the states on free atoms' orbitals, made orthogonal by Löwdin's method, and our own script averages over energy, so counts and shares are approximate.", "A shell's centre is the mean energy of the middle 80% of its filled states, over all its element's atoms, and its marks are the means around their 10% and 90% points. Its count includes its share of the bonds, so a formally empty shell has one too.", "What a shell has below the lowest energy that is counted, as in the 2s bands of N, O and F, is left out, so its count can be short.", "Energies are from the valence-band top, and states are counted down to −12 eV, or −17 for Hg 5d. A shell may have gaps between its marks, so its centre is a mean and needn't be a level. Weight in a distant band can pull a mark far out, and the centre too.", "The shares of the highest filled and the lowest empty state are means over any states that are degenerate with them. Those within 0.3 eV can differ, since a flatter band nearby can outweigh that state.", "The d shell of La is wide enough to take in part of the neighbours' states, so its weight in the filled states can be too high.", "The f shell of La is empty in the free atom, so its count is mixed in from other states, and its weight in the filled states depends much on the projection.", "These states are calculated without spin–orbit coupling, which would split Hg 5d.", "The remaining notes are on the crystal's structure and ground state.", "The gap in r²SCAN is typically 20 to 30% too narrow, by our tests."], "caution": "Some of these results are doubtful; see the notes after them.", "structure": {"cell": {"a": 6.777, "b": 3.799, "c": 7.68, "beta": 98.35}, "sites": [["La", "2e", 0.1276, 0.25, 0.2179], ["Hg", "2e", 0.3748, 0.25, 0.8413], ["O", "2e", 0.0874, 0.25, 0.8841], ["O", "2e", 0.6677, 0.25, 0.8347], ["Cl", "2e", 0.7818, 0.25, 0.4572]], "relaxed_in": "r²SCAN", "starting_structure": "a calculated one from the Alexandria database"}, "values": {"filled_shells": {"La 5d": {"electrons_per_atom": 1.1, "centre_eV": -2.25, "lower_mark_eV": -4.7, "upper_mark_eV": -0.8}, "La 4f": {"electrons_per_atom": 0.2, "centre_eV": -1.27, "lower_mark_eV": -3.2, "upper_mark_eV": -0.3}, "Hg 5d": {"electrons_per_atom": 9.7, "centre_eV": -5.58, "lower_mark_eV": -6.2, "upper_mark_eV": -3.6}, "O 2p": {"electrons_per_atom": 4.9, "centre_eV": -1.59, "lower_mark_eV": -4.6, "upper_mark_eV": -0.3}, "Cl 3p": {"electrons_per_atom": 5.5, "centre_eV": -1.73, "lower_mark_eV": -3.2, "upper_mark_eV": -0.7}}, "shares_within_0.3_eV_of_the_valence_band_top_percent": {"O 2p": 75, "Cl 3p": 11, "Hg 5d": 7, "La 4f": 2, "La 5d": 2, "the rest": 3}, "shares_within_0.3_eV_of_the_conduction_band_bottom_percent": {"O 2p": 24, "Hg 5d": 11, "La 5d": 7, "La 4f": 2, "Cl 3p": 1, "the rest": 54}, "shares_of_the_highest_filled_state_percent": {"O 2p": 74, "Cl 3p": 12, "Hg 5d": 7, "La 4f": 2, "La 5d": 1, "the rest": 4}, "shares_of_the_lowest_empty_state_percent": {"O 2p": 23, "Hg 5d": 12, "La 5d": 7, "La 4f": 1, "the rest": 57}}, "ground_state": {"method": "r²SCAN", "program": "our DFT code", "energy_above_hull_meV_per_atom": 23, "magnetic_order": "none"}, "notes_on_the_results": {"notes": ["The rest of the states lies in shells that aren't named, such as most elements' outer s, or in no orbital, as between the atoms. At the conduction-band bottom it is so large that the named shells are a poor description. Most metals' empty p shells aren't projected on, so their neighbours' counts and shares take in part of that weight."]}, "run_times": {"this_property": ["Our DFT code, r²SCAN single point with density of states (10 atoms, 112 k-points, 1,080-point k-mesh for the density of states): 27 s on 16 vCPUs (Intel Xeon)."]}}